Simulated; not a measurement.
{"material": "amorphous SiO₂/largely crystalline HfO₂ with an oxide layer of 50% Be and 50% Mg", "family": "dipole layers between amorphous silica and largely crystalline hafnia", "design": {"dopant": "Mg", "codopant": "Be", "share": 50}, "added_cations_1e14_per_cm2": {"Be": 3.63, "Mg": 3.63}, "method": "Learned potentials made this structure. NEP89 quenched the two films, and PET-MAD relaxed them, and then, with every mass set to 25 u, melted the middle of the stack at 5000 K, held it at 3200 K for 4.5 ps, cooled it to 1400 K in 9 ps and then to 100 K, and relaxed it. r²SCAN at 500 eV (PAW, Γ point, dipole correction) then relaxed it for up to 12 steps, towards 0.12 eV/Å. Atoms tagged 0 stayed where the potentials put them, and those tagged 2 moved as one body. The undoped stacks' and crystalline oxides' values were calculated beforehand in the DFT code, with the same PAW files. A threshold shift is the vacuum step of a blank, which is the same stack with a layer of HfO₂, less this stack's.", "check_against_measurements": "This method missed its check: for six elements, differences between mean shifts were 0.32 V off, where 0.25 was allowed and predicting no change gives 0.44. That supports a large change's direction, and not its size. The other quantities are unchecked. No measured shift was compared for Be.", "limits": "There is no silicon channel, gate metal or fixed charge, and the layer was put at the interface by hand. The potentials have no explicit long-range electrostatics. PET-MAD's energies favour large dipoles more than r²SCAN's do, so it probably exaggerates differences between layers. The slab's free faces can set its gap. The melt's height is fixed by an assumed volume for each oxide, which the added thickness mostly repeats.", "note": "This is one small glass. Its step scatters from glass to glass by 0.6 to 1.2 V, depending on the layer, so only the mean of many is a prediction. A state's shares are as the DFT code divides it among the atoms, and another division would give other shares.", "zero_of_the_shifts": "The blank only adds HfO₂ to HfO₂, which should shift nothing, yet its vacuum step lies 0.26 ± 0.05 V from that of the stack with no layer, for an unknown cause. So the zero of these shifts is unsure by about that much, and those from the blank were mostly more negative than the measured ones. This layer's mean shift is negative from the blank and positive from the stack with no layer, so the calculation doesn't show which way it moves a threshold.", "threshold_shift_of_all_cells_V": {"mean": -0.134, "standard_error": 0.073, "cells": 125, "mean_from_the_stack_with_no_layer": 0.137}, "r2SCAN": {"vacuum_step_hafnia_less_silica_eV": -1.122, "slab_gap_eV": 4.19, "highest_filled_state_shares": {"O": 0.94, "Si": 0.05, "Hf": 0.0, "Mg": 0.01, "Be": 0.0}, "lowest_empty_state_shares": {"O": 0.46, "Si": 0.02, "Hf": 0.49, "Mg": 0.02, "Be": 0.01}, "threshold_shift_V": -0.306, "largest_force_left_eV_per_angstrom": 0.088, "dopants": {"Be": {"effective_coordination_number": 3.15, "oxygen_bond_angstrom": 1.563, "share_of_its_oxygens_on_Si": 0.54, "share_of_its_oxygens_on_Hf": 0.62}, "Mg": {"effective_coordination_number": 4.4, "oxygen_bond_angstrom": 2.056, "share_of_its_oxygens_on_Si": 0.67, "share_of_its_oxygens_on_Hf": 0.44}}, "Si_O_Si_bridges": 37, "oxygens_on_one_Si": 22, "O_O_bonds": 0}, "structure_from_the_learned_potentials": {"cell_angstrom": [10.5, 10.5, 28.0], "elements": "O Si Si Si O O O Si O O O Si Si O Si O Si Si Si O Si O O Si O O O Si Si O O O O O Si O O Si O O Si O O O O Si O O Si O O O O Si O Si O O O Si Si O O Si O O O O O O O O O O O O O O O Hf O O O Hf O O O Hf O O Hf O Hf O O O O Hf O O O Hf O O Hf O O Hf Hf Hf O O O Hf O Hf O O O O O Hf Hf Hf Hf O O O Hf Hf O O Hf O O O Hf Hf Hf O Hf O O O Mg Be O O O Mg Be Be Mg O O O O Be O Mg", "tags": "0011110000011011100100011010011000111010011111001101010011111000110111101221211111121212122121112112222112212112212122121212211112221222112122211111111111111111", "positions_angstrom": [[3.377, 3.662, 5.967], [4.443, 4.417, 6.951], [7.343, 6.837, 8.992], [0.075, 2.263, 13.656], [8.427, 8.339, 14.99], [1.702, 5.977, 12.355], [4.053, 10.207, 8.415], [3.452, 9.07, 7.412], [10.32, 10.194, 5.78], [0.429, 7.787, 7.064], [9.6, 4.135, 7.278], [3.896, 9.078, 11.878], [5.069, 0.225, 9.534], [0.727, 4.237, 5.323], [8.797, 6.829, 14.537], [4.669, 1.756, 9.79], [3.182, 6.601, 12.962], [1.226, 7.245, 8.412], [0.24, 4.218, 8.397], [2.797, 7.734, 14.04], [5.361, 7.169, 6.895], [0.87, 9.965, 8.235], [9.397, 2.346, 5.29], [0.244, 6.726, 12.494], [0.918, 1.23, 9.998], [4.699, 8.564, 6.508], [7.47, 4.464, 12.445], [9.644, 3.925, 5.691], [10.428, 0.563, 8.91], [3.989, 7.436, 11.796], [6.65, 10.466, 9.239], [4.219, 6.012, 6.828], [7.773, 5.666, 7.922], [6.551, 6.678, 5.903], [1.027, 2.698, 10.595], [4.92, 4.074, 11.045], [10.418, 3.629, 9.85], [0.819, 9.331, 6.735], [2.278, 2.121, 16.576], [2.749, 7.837, 8.25], [1.814, 3.294, 6.17], [8.197, 8.215, 9.146], [2.128, 10.026, 15.25], [2.348, 9.55, 11.788], [8.498, 5.608, 15.486], [1.193, 5.546, 17.709], [6.019, 4.172, 6.558], [0.948, 5.666, 8.508], [7.845, 9.603, 9.952], [7.482, 9.26, 11.515], [9.992, 1.498, 7.657], [10.312, 6.598, 14.055], [1.41, 1.772, 5.759], [4.14, 3.29, 9.954], [2.364, 9.515, 6.284], [7.235, 5.285, 6.413], [1.18, 3.205, 14.435], [2.55, 3.256, 10.614], [0.835, 7.84, 9.859], [8.05, 5.807, 11.834], [5.277, 6.78, 15.967], [4.112, 3.984, 8.475], [5.928, 7.349, 8.423], [10.37, 1.303, 6.075], [7.283, 6.212, 10.489], [0.638, 2.768, 12.16], [1.483, 3.366, 7.767], [9.182, 0.013, 9.769], [4.795, 9.731, 10.756], [9.663, 5.882, 11.621], [3.819, 5.179, 13.357], [8.346, 4.826, 5.296], [0.324, 4.457, 18.51], [3.388, 5.261, 20.893], [10.387, 0.01, 20.89], [5.251, 8.995, 18.824], [6.887, 7.788, 20.703], [5.189, 6.424, 19.056], [5.31, 1.048, 19.027], [3.387, 8.018, 18.605], [7.7, 3.924, 17.826], [1.518, 8.916, 18.575], [0.289, 8.322, 12.282], [10.388, 3.787, 22.279], [10.177, 2.702, 16.561], [8.636, 2.493, 22.65], [5.601, 7.656, 14.651], [1.638, 1.123, 21.173], [3.494, 9.961, 17.55], [5.137, 7.745, 22.658], [3.388, 3.785, 22.275], [4.775, 5.273, 16.034], [5.139, 1.122, 21.173], [7.504, 1.382, 16.555], [1.272, 1.275, 18.908], [0.041, 0.696, 13.843], [3.386, 2.534, 20.689], [6.825, 7.766, 18.654], [8.661, 1.46, 19.028], [1.642, 4.933, 22.71], [3.388, 0.007, 20.887], [8.638, 6.379, 21.19], [1.637, 2.493, 22.643], [4.313, 2.68, 14.485], [8.513, 10.136, 16.1], [8.638, 10.19, 22.707], [10.388, 5.263, 20.897], [6.826, 2.157, 18.413], [10.387, 9.042, 22.285], [6.83, 8.885, 13.351], [2.18, 6.306, 18.783], [5.138, 2.492, 22.645], [10.38, 2.538, 20.692], [6.088, 1.604, 14.719], [5.138, 4.932, 22.708], [10.108, 8.212, 18.39], [10.379, 7.79, 20.704], [8.635, 7.746, 22.665], [8.126, 9.096, 17.753], [6.886, 2.536, 20.69], [8.642, 6.906, 19.095], [8.637, 1.126, 21.175], [3.901, 9.188, 15.216], [5.14, 6.374, 21.186], [6.889, 3.785, 22.278], [7.444, 10.478, 14.297], [0.226, 6.784, 17.204], [6.732, 3.469, 15.113], [1.719, 0.228, 17.174], [3.388, 9.041, 22.282], [6.89, 5.261, 20.895], [1.639, 10.188, 22.704], [10.324, 2.575, 18.628], [5.137, 10.188, 22.704], [1.635, 7.746, 22.657], [8.64, 4.934, 22.71], [8.442, 3.718, 15.936], [3.767, 3.497, 16.195], [6.888, 9.04, 22.284], [5.138, 3.183, 17.575], [1.638, 6.376, 21.187], [6.889, 0.008, 20.89], [3.386, 7.786, 20.701], [5.167, 0.092, 15.7], [5.938, 4.991, 17.811], [7.785, 3.062, 13.002], [9.084, 2.909, 13.916], [10.326, 9.938, 16.878], [4.755, 9.559, 13.225], [2.269, 3.99, 12.897], [1.142, 3.156, 16.017], [1.197, 8.67, 11.042], [1.184, 9.636, 13.545], [4.028, 7.644, 16.628], [7.832, 6.914, 13.11], [6.566, 2.15, 12.878], [6.58, 6.759, 16.921], [4.776, 10.348, 18.31], [1.938, 4.654, 16.529], [5.423, 3.937, 12.86]]}, "structure_after_r2SCAN": {"cell_angstrom": [10.5, 10.5, 28.0], "elements": "O Si Si Si O O O Si O O O Si Si O Si O Si Si Si O Si O O Si O O O Si Si O O O O O Si O O Si O O Si O O O O Si O O Si O O O O Si O Si O O O Si Si O O Si O O O O O O O O O O O O O O O Hf O O O Hf O O O Hf O O Hf O Hf O O O O Hf O O O Hf O O Hf O O Hf Hf Hf O O O Hf O Hf O O O O O Hf Hf Hf Hf O O O Hf Hf O O Hf O O O Hf Hf Hf O Hf O O O Mg Be O O O Mg Be Be Mg O O O O Be O Mg", "tags": "0011110000011011100100011010011000111010011111001101010011111000110111101221211111121212122121112112222112212112212122121212211112221222112122211111111111111111", "positions_angstrom": [[3.377, 3.662, 5.967], [4.443, 4.417, 6.951], [7.342, 6.831, 8.993], [0.116, 2.211, 13.634], [8.47, 8.268, 14.983], [1.732, 5.956, 12.319], [4.053, 10.207, 8.415], [3.452, 9.07, 7.412], [10.32, 10.194, 5.78], [0.429, 7.787, 7.064], [9.6, 4.135, 7.278], [3.934, 9.032, 11.876], [5.076, 0.214, 9.532], [0.727, 4.237, 5.323], [8.832, 6.761, 14.524], [4.679, 1.746, 9.782], [3.212, 6.554, 12.944], [1.226, 7.245, 8.412], [0.24, 4.218, 8.397], [2.838, 7.683, 14.029], [5.361, 7.169, 6.895], [0.87, 9.965, 8.235], [9.397, 2.346, 5.29], [0.269, 6.691, 12.468], [0.925, 1.225, 9.991], [4.699, 8.564, 6.508], [7.519, 4.405, 12.412], [9.644, 3.925, 5.691], [10.428, 0.563, 8.91], [4.029, 7.391, 11.787], [6.657, 10.454, 9.24], [4.219, 6.012, 6.828], [7.773, 5.666, 7.922], [6.551, 6.678, 5.903], [1.042, 2.692, 10.581], [4.944, 4.043, 11.048], [10.426, 3.622, 9.848], [0.819, 9.331, 6.735], [2.318, 2.036, 16.566], [2.749, 7.837, 8.25], [1.814, 3.294, 6.17], [8.202, 8.205, 9.138], [2.205, 9.982, 15.222], [2.383, 9.495, 11.791], [8.543, 5.536, 15.469], [1.248, 5.459, 17.683], [6.019, 4.172, 6.558], [0.948, 5.666, 8.508], [7.855, 9.591, 9.948], [7.504, 9.238, 11.508], [9.992, 1.498, 7.657], [10.343, 6.528, 14.028], [1.41, 1.772, 5.759], [4.153, 3.282, 9.948], [2.364, 9.515, 6.284], [7.235, 5.285, 6.413], [1.227, 3.134, 14.424], [2.564, 3.247, 10.6], [0.839, 7.833, 9.861], [8.078, 5.762, 11.814], [5.319, 6.69, 15.924], [4.112, 3.984, 8.475], [5.928, 7.349, 8.423], [10.37, 1.303, 6.075], [7.293, 6.199, 10.488], [0.661, 2.75, 12.146], [1.483, 3.366, 7.767], [9.187, 0.01, 9.775], [4.802, 9.72, 10.753], [9.688, 5.854, 11.586], [3.832, 5.121, 13.346], [8.346, 4.826, 5.296], [0.388, 4.368, 18.49], [3.446, 5.162, 20.863], [10.445, -0.09, 20.86], [5.311, 8.903, 18.784], [6.944, 7.689, 20.673], [5.246, 6.324, 19.029], [5.378, 0.943, 18.986], [3.444, 7.929, 18.585], [7.735, 3.85, 17.807], [1.566, 8.819, 18.544], [0.308, 8.289, 12.286], [10.446, 3.688, 22.249], [10.231, 2.606, 16.542], [8.694, 2.394, 22.62], [5.642, 7.574, 14.613], [1.695, 1.024, 21.143], [3.547, 9.868, 17.515], [5.194, 7.646, 22.628], [3.446, 3.686, 22.246], [4.822, 5.182, 15.983], [5.197, 1.023, 21.143], [7.563, 1.326, 16.536], [1.325, 1.175, 18.885], [0.098, 0.642, 13.803], [3.444, 2.435, 20.659], [6.88, 7.67, 18.622], [8.721, 1.372, 19.0], [1.699, 4.834, 22.68], [3.445, -0.092, 20.857], [8.695, 6.28, 21.16], [1.694, 2.394, 22.614], [4.369, 2.577, 14.497], [8.555, 10.063, 16.094], [8.696, 10.09, 22.677], [10.446, 5.164, 20.867], [6.882, 2.078, 18.397], [10.444, 8.943, 22.255], [6.879, 8.84, 13.344], [2.243, 6.21, 18.75], [5.195, 2.392, 22.615], [10.438, 2.439, 20.662], [6.152, 1.534, 14.717], [5.196, 4.833, 22.678], [10.159, 8.125, 18.349], [10.436, 7.69, 20.674], [8.692, 7.647, 22.635], [8.161, 9.023, 17.734], [6.944, 2.437, 20.66], [8.703, 6.82, 19.06], [8.695, 1.027, 21.145], [3.963, 9.116, 15.221], [5.197, 6.275, 21.156], [6.947, 3.686, 22.248], [7.525, 10.422, 14.269], [0.285, 6.694, 17.174], [6.806, 3.404, 15.087], [1.77, 0.135, 17.148], [3.445, 8.942, 22.252], [6.947, 5.162, 20.865], [1.696, 10.089, 22.674], [10.39, 2.479, 18.61], [5.194, 10.089, 22.675], [1.692, 7.647, 22.627], [8.697, 4.835, 22.681], [8.505, 3.647, 15.929], [3.804, 3.413, 16.188], [6.945, 8.941, 22.254], [5.181, 3.088, 17.545], [1.695, 6.276, 21.157], [6.946, -0.091, 20.86], [3.443, 7.687, 20.672], [5.3, -0.042, 15.721], [5.985, 4.903, 17.759], [7.824, 3.018, 13.013], [9.131, 2.853, 13.903], [10.377, 9.836, 16.835], [4.804, 9.507, 13.22], [2.276, 3.961, 12.878], [1.196, 3.065, 16.004], [1.221, 8.644, 11.05], [1.236, 9.585, 13.545], [4.077, 7.548, 16.603], [7.863, 6.853, 13.1], [6.615, 2.088, 12.877], [6.619, 6.678, 16.884], [4.85, 10.252, 18.25], [1.98, 4.567, 16.504], [5.456, 3.862, 12.859]]}, "run_times": ["melt and quench of 2 cells with the learned potential PET-MAD, 64 runs (160 atoms): 2,148 to 7,943 s each on 4 vCPUs (AMD EPYC, Intel Xeon).", "r²SCAN relaxation, 126 runs (160 atoms): 101 to 791 s each on 16 vCPUs (AMD EPYC, Intel Xeon).", "HSE06 single point, 4 runs (160 atoms): 426 to 880 s each on 16 vCPUs (AMD EPYC, Intel Xeon)."]}